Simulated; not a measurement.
{"formula": "ZnO", "space_group": "P6_3mc", "property": "barrier to an ion's migration", "of": {"ion": "Zn", "charge": 2, "mechanism": "interstitial", "path": "the easiest that leads in all three directions"}, "method": {"name": "r²SCAN in a supercell, on paths from nudged elastic bands in the learned potential PET-MAD", "program": "The DFT code, with UPET 0.3.1 and ASE 3.30 for the paths", "known_error": "For insulators' own interstitials we have compared only four barriers with measurements, and plain r²SCAN was 0.2 to 0.4 eV too low for F in three fluorites, and 0.06 for Ag in AgBr."}, "notes": ["The barrier is the least energy, above the lowest form of one isolated interstitial, at which the hops that were found join into one network in three directions. The energy to make the interstitial, its binding to other defects, and zero-point motion are left out.", "The supercell has 72 atoms and repeats every 9.7 Å, with the crystal's lattice held. The interstitial is made by adding Zn²⁺, against a uniform background charge, so no polaron goes with it.", "The potential's own values, the hops' lengths and the size corrections come from structures that the learned potential PET-MAD relaxed and DFT didn't. The potential was trained on r²SCAN, and has no notion of charge.", "Each energy has its own size correction, for the strain between the defect and its periodic copies, which the potential finds in a cell of 216 atoms. By a sum over point charges, the charge's interaction with its copies makes the barrier too high by about 0.7 eV divided by the static permittivity, which wasn't calculated.", "The limiting hop is that of DFT's path, and needn't be the one that sets the potential's own barrier.", "Fixed settings of the search for hops, unless a run says otherwise: BFGS relaxes the defect's forms to 0.015 eV/Å or for 150 steps, whichever comes first. A band starts with 5 to 9 images between its ends, and has springs of 1 eV/Å² and the improved tangent. FIRE moves it to 0.3 eV/Å or for 25 steps, and then, with its top image climbing and looser limits for the others, to 0.04 eV/Å or for 80 steps. A band that passes a resting place is split there. A top image that hasn't settled is then moved on its own, by BFGS. A hop is given up if its ends relax to other places, if over 0.12 eV/Å is left on its top image, or if an atom jumps over 2.2 Å between images. In a larger cell BFGS relaxes each form and saddle to 0.01 eV/Å or for 110 steps, with a saddle kept from moving along its band. Any band still running 120 minutes into the search is stopped, and so is any relaxation at 180 minutes.", "Fixed settings of DFT's correction of a hop: it takes up to 10 quasi-Newton steps, which start from the potential's force constants and move no atom over 0.2 Å. They end once the next is predicted to change the energy by under 0.02 eV, or 0.06 after the last that is allowed, and that change is added. A saddle whose first forces reach 0.15 eV/Å (rms) is also tested by a step off it.", "The remaining notes are on the crystal's structure and ground state.", "The gap of an oxide of Zn, Cd, In or tetravalent Sn in r²SCAN is often half the real one."], "caution": "Some of these results are doubtful; see the notes after them.", "values": {"barrier_in_all_three_directions_eV": 0.41, "hops_calculated_in_DFT": [{"between": "form A and form B", "atoms_move_by_Å": [2.37, 2.18, 0.89], "saddle_above_the_lowest_form_eV": 0.41}, {"between": "form A and form B", "atoms_move_by_Å": [2.37, 2.31, 0.89], "saddle_above_the_lowest_form_eV": 0.42}, {"between": "form B and form B", "atoms_move_by_Å": [1.76, 1.74, 0.89], "saddle_above_the_lowest_form_eV": 0.43}, {"between": "form A and form B", "atoms_move_by_Å": [2.82, 2.18, 0.89], "saddle_above_the_lowest_form_eV": 0.44}, {"between": "form B and form B", "atoms_move_by_Å": [1.83, 1.74, 0.89], "saddle_above_the_lowest_form_eV": 0.44}, {"between": "form A and form A", "atoms_move_by_Å": [2.37, 2.19], "saddle_above_the_lowest_form_eV": 0.44}, {"between": "form B and form B", "atoms_move_by_Å": [2.33, 1.74, 0.89], "saddle_above_the_lowest_form_eV": 0.45}, {"between": "form A and form B", "atoms_move_by_Å": [1.87, 1.74], "saddle_above_the_lowest_form_eV": 0.46}], "energy_above_the_lowest_form_eV": {"form A": 0.0, "form B": 0.01}, "neighbours_of_the_ion_that_moves_farthest": {"at_the_limiting_saddle": "3 O at 1.86 to 1.96 Å and 3 Zn at 2.46 to 2.65 Å", "nearest_other_atom_there": "O at 2.64 Å", "nearest_O_there_had_they_not_moved": "1.73 to 2.03 Å", "nearest_O_when_it_is_on_its_lattice_site": "4 at 1.97 Å"}, "size_correction_in_the_barrier_eV": 0.08, "by_the_learned_potential_alone": {"barrier_in_all_three_directions_eV": 0.49, "energies_along_the_limiting_hop_without_size_correction_eV": [0.0, 0.08, 0.1, 0.33, 0.43, 0.28, 0.04], "limiting_hop_bows_by_Å": 0.5}}, "structure": {"cell": {"a": 3.236, "c": 5.21}, "sites": [["Zn", "2b", "1/3", "2/3", 0], ["O", "2b", "1/3", "2/3", 0.3798]], "relaxed_in": "r²SCAN", "starting_structure": "a measured one from the Crystallography Open Database"}, "ground_state": {"method": "r²SCAN", "program": "dft", "energy_above_hull_meV_per_atom": 0, "magnetic_order": "none"}, "notes_on_the_results": {"notes": ["As the potential relaxes it, without DFT, the interstitial can rest in several forms. Form A is at (0.00, 0.00, 0.22), with 3 O at 1.99 Å and 6 Zn at 2.42 to 2.60 Å. Form B, which is 0.04 eV higher, is a pair of Zn atoms 2.45 Å apart, in place of one on a site of Zn.", "The path also needs 1 other kind of hop, with a lower saddle, which this calculation left to the potential.", "On the potential's interstitial and saddle, r²SCAN found forces of 0.13 eV/Å (rms). Relaxing them in r²SCAN moved atoms by up to 0.16 Å. That took 2 steps for the interstitial and 1 step for the saddle.", "The easiest path, which crosses the crystal in the ab plane, takes 0.33 eV without a size correction, by a calculation that rests partly on structures which only the potential relaxed.", "In the supercell the potential has 0.44 eV for the saddle that limits its own easiest path, and on the same structures, with no atom moved, a second potential, PET-OMat, has 0.50 eV.", "The search follows a limited number of forms and hops, and can miss a lower path. Of 38 candidate hops, 27 were followed to a saddle, and 8 of those proved to be several hops in a row."]}, "run_times": {"this_property": ["The learned potential PET-MAD, relaxations and nudged elastic bands for an interstitial's hops (73 atoms, at least 27 paths, minima and saddles relaxed again with 217 atoms): 29 min on 16 vCPUs (AMD EPYC).", "The learned potential PET-MAD, finite-difference Hessian to precondition DFT's steps, 10 runs (73 atoms): 63 to 91 s each on 4 vCPUs (AMD EPYC), summing to 13 min.", "r²SCAN single point, 21 runs (73 atoms, 1 k-point, charged cell): 26 to 89 s each on 4 vCPUs, summing to 17 min.", "Together these used 9.7 vCPU-hours."]}}